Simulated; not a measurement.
{"formula": "MgZnSe2", "space_group": "Pmn2_1", "property": "pair of antisites", "of": {"defect": "Mg and Zn on each other's sites", "charge": 0}, "method": {"name": "r²SCAN+rVV10 supercell, relaxed in a fixed cell", "program": "dft", "known_error": "It wasn't checked against measurement; in our tests larger cells changed it by up to 0.52 eV, and may change it by more where the two atoms aren't neighbours or leave their sites."}, "notes": ["Two nearby atoms of unlike elements, from among Mg and Zn, were exchanged in a supercell of 64 atoms that repeats every 11.6 Å, and all atoms were relaxed in the fixed cell.", "Only the neutral defect was calculated, though in a crystal with a gap a charged one may cost less.", "The remaining notes are on the crystal's structure and ground state.", "The gap in r²SCAN+rVV10 is typically 20 to 30% too narrow, by our tests."], "values": {"energy_to_exchange_two_nearby_atoms_eV": 0.02}, "structure": {"cell": {"a": 4.08, "b": 8.203, "c": 5.783}, "sites": [["Mg", "2a", 0, 0.1315, 0], ["Zn", "2a", 0, 0.6188, 0.004], ["Se", "2a", 0, 0.3832, 0.264], ["Se", "2a", 0, 0.8679, 0.2374]], "relaxed_in": "r²SCAN+rVV10", "starting_structure": "a calculated one from the Alexandria database"}, "ground_state": {"method": "r²SCAN+rVV10", "program": "dft", "energy_above_hull_meV_per_atom": 25, "magnetic_order": "none"}, "notes_on_the_results": {"notes": ["The cheapest pair is Mg–Zn (4.00 Å), whose exchange takes 0.02 eV.", "The mean distance to the atoms that were nearest to each site goes from 2.55 to 2.46 Å with Zn on Mg's site (4 Se) and from 2.46 to 2.55 Å with Mg on Zn's site (4 Se).", "The crystal's gap in r²SCAN+rVV10 is 2.49 eV, and the swap leaves no level deep in it, and no free electrons or holes.", "A learned potential (PET-OMat) gave DFT its first guesses, and found no other low minimum by pushing the atoms around this pair, leaving aside any in which it goes back. Also relaxed: Mg–Zn (4.10 Å), at the same energy; Mg–Zn (4.21 Å), at the same energy; Mg–Zn (4.07 Å), 0.01 eV higher."]}, "run_times": {"this_property": ["The learned potential PET-OMat, relaxations of a supercell with an antisite pair (64 atoms, 4 defect positions): 22 s on 16 vCPUs (AMD EPYC).", "r²SCAN+rVV10 relaxation in a fixed cell, 5 runs (64 atoms, 9 k-points): from 28 s to 98 s (both of those: 3 steps) on 16 vCPUs, summing to 4.9 min.", "r²SCAN+rVV10 single point, 12 runs (64 atoms): from 50 s (16 k-points) to 2.5 min (9 k-points, spin-polarised) on 16 vCPUs (Intel Xeon), summing to 19 min.", "r²SCAN+rVV10 single point, 2 runs (8 atoms): 12 s (128 k-points) and 13 s (72 k-points) on 4 vCPUs (Intel Xeon Platinum 8488C).", "Together these used 6.6 vCPU-hours.", "Its runs, timed or not, include those on the perfect crystal."]}}